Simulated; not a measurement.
{"formula": "Y4SiAsSe2", "space_group": "P2/m", "property": "Bader charges", "method": {"name": "r²SCAN, with Bader's analysis of the density", "program": "our DFT code", "known_error": "In our tests on over 100 crystals, our DFT code's and VASP's mean charges of an element differed by 0.01 e in the median, and by about 0.3 e at most, in perchlorates, where our DFT code's match a calculation with all the electrons."}, "notes": ["A Bader charge is not an oxidation state: in a salt it's usually smaller, and in an alloy it also counts how the atoms share the space.", "Our own script averages the atoms' charges, and gives any maximum of the density on a bond between two like atoms of a non-metal or metalloid to those atoms.", "Electrons between the atoms, as in an electride, count as an atom's unless the density has a maximum there."], "values": {"mean_charges_e": {"Y": 1.77, "Si": -2.15, "As": -1.92, "Se": -1.5}, "mean_basin_volumes_Å3": {"Y": 16.0, "Si": 33.9, "As": 33.3, "Se": 33.0}}, "structure": {"cell": {"a": 7.123, "b": 4.103, "c": 7.148, "beta": 109.34}, "sites": [["Y", "2m", 0.2504, 0, 0.7648], ["Y", "2n", 0.2418, 0.5, 0.2354], ["Si", "1a", 0, 0, 0], ["As", "1e", 0.5, 0.5, 0], ["Se", "1f", 0, 0.5, 0.5], ["Se", "1g", 0.5, 0, 0.5]], "relaxed_in": "r²SCAN", "starting_structure": "a calculated one from the Alexandria database"}, "ground_state": {"method": "r²SCAN", "program": "our DFT code", "energy_above_hull_meV_per_atom": 2, "magnetic_order": "none"}, "run_times": {"this_property": ["Our DFT code, r²SCAN single point with Bader charges (8 atoms, 420 k-points): 13 s on 16 vCPUs (AMD EPYC)."]}}